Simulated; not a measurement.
{"subject": "Diffusion of one Ru adatom on Ta(110) under 1.5% of biaxial compression", "series": ["Adatoms on Ta(110) under 1.5% of biaxial compression, in which the adatom changes", "Ru adatoms on Ta(110), under strain, in which the biaxial strain changes"], "substrate": "The cell has Ta₆₄ and one adatom, in 11.24 × 11.24 Å at 109°, and is 22.5 Å high. It was cut from the bcc crystal (a = 3.294 Å in r²SCAN+rVV10), with close-packed rows along x, and its lowest 32 atoms are held. The clean slab was relaxed in each semilocal method, also from one random shake, which found nothing lower by over 0.02 eV. No other reconstruction was tried, whatever the real face does.", "method": {"r²SCAN+rVV10": "Plane-wave PAW in the DFT code, with a cutoff of 450 eV (the middle of a smooth one), 3 × 3 k-points centred on Γ, Gaussian smearing of 0.15 eV extrapolated to zero, and a dipole correction. Sites and saddles were run without spin, unless a test of each found a lower magnetic state. Each site and saddle is converged to 0.03 eV/Å on DFT's own forces, and each saddle's DFT curvature along its path is negative or nearly zero, unless a doubt says otherwise. Forces had an SCF tolerance of 1e-6 eV an atom, which is looser than the default. Each energy had the default, and the program's search for lower electronic states.", "PBEsol": "Converged in the same way at its own lattice constant (-0.4%), with a cutoff of 420 eV. Its points began at r²SCAN+rVV10's, and it had no search of its own for other sites or paths.", "RPBE": "Converged in the same way at its own lattice constant (+1.4%), with a cutoff of 420 eV. Its points began at r²SCAN+rVV10's, and it had no search of its own for other sites or paths.", "search": "The learned potential PET-MAD-S v1.6.0 and then PET-OMAD-S v1.0.0, corrected to this case's 9 r²SCAN+rVV10 points, proposed the structures. From 6 unlike places it found 1 site and traced 2 paths between sites, and 1 exchange with one surface atom, of which DFT followed the lowest if it came within about 0.6 eV of the hops. Every energy here is DFT's, but which sites a saddle joins, and the stability of each point in other directions, rest on that corrected potential. An exchange that DFT didn't follow can still end far below the adatom's lowest site.", "left_out": "The energies have no zero-point or thermal part, and no spin–orbit coupling. The cell is neutral, and the surface has no defects but those named."}, "known_errors": ["No measurement on a strained, capped, alloyed or partly covered metal was compared. Against 87 measured barriers on flat faces, mostly of metals, r²SCAN+rVV10's median error is 26% (0.08 eV), more often too high than too low, which misses our mark of 20%. Between cases that share an adatom or a substrate and differ by over 0.1 eV, it has the right order in 169 of 186 pairs, with a mean error of 47% of the mean difference. The measurements have errors too, and those of different laboratories sometimes differ severalfold. On the 67 that all three have, the median errors are 25% in r²SCAN+rVV10, 26% in PBEsol and 19% in RPBE.", "Against 26 measured adsorption energies of metal atoms, nearly all on metals, r²SCAN+rVV10's median error is 26% (0.53 eV; always guessing the measured median gives 15%), and it binds too strongly in 21. That misses our mark of 10%.", "A harder search from other starts, begun on another potential, was made for 24 random cases of this sort. It changed none of 31 barriers by over 0.03 eV, and 2 more had a value in only one of the searches. Rearranged structures are only met by chance, and it met one over 0.1 eV below the usual search's lowest in 1 of those cases. In one its lowest site was 1.6 eV (20%) higher.", "In 15 random cases on flat metals, two more layers with a finer k-mesh and more vacuum changed barriers by a mean of 0.01 eV (2% of their mean size) and at most 0.03 eV, and adsorption energies by a mean of 0.04 eV (1% or less of their mean size) and at most 0.14 eV. In 1 case the larger cell gave no barrier. In one more the two cells' lowest sites were unlike structures, 2.8 eV apart.", "In 11 random cases on flat metals, a wider cell changed barriers by a mean of 0.01 eV (3% of their mean size) and at most 0.07 eV, and adsorption energies by a mean of 0.04 eV (1% of their mean size) and at most 0.11 eV. In one more the two cells' lowest sites were unlike structures, 1.1 eV apart."], "meanings": "An adsorption energy is from the clean slab and the free atom, and is negative where the atom binds. A barrier for hopping is the highest saddle on the lowest route that was found from the adatom's lowest site to a copy of it, less that site's energy. A structure counts as rearranged, and not as a site, if an atom of the slab has left its place, or if the adatom lies over 2 Å below where it would touch the slab from above (by covalent radii).", "energies_eV": {"barrier for hopping, in the easiest direction": {"r²SCAN+rVV10": 0.647, "PBEsol": 0.628, "RPBE": 0.625}, "adsorption energy": {"r²SCAN+rVV10": -6.934, "PBEsol": -7.717, "RPBE": -6.417}}, "agreement_between_methods": ["The barrier for hopping spans 0.022 eV among these 3 methods, or 3% of their mean size.", "The adsorption energy spans 1.300 eV among these 3 methods, or 19% of their mean size.", "They agree on the sign of each energy that more than one of them gives."], "rates_per_second": {"about": "At 25, 100, 250 and 400 °C, for crossing one copy of that saddle from the site that its barrier counts from, by transition-state theory with no tunnelling or recrossing. Every method takes r²SCAN+rVV10's prefactors, which treat the adatom alone, on a held slab, as a quantum harmonic oscillator. The prefactors haven't been checked against measurements, and an error of 0.1 eV in a barrier changes a rate 49-fold at 25 °C and 5.6-fold at 400 °C.", "hopping, in the easiest direction": {"prefactor": "1.7e12, 1.7e12, 1.7e12, 1.7e12 (from vibrations of 1.7, 4.4 and 6.9 THz at the site, and 4.2 and 7.0 THz across the saddle)", "r²SCAN+rVV10": "2.0e1, 3.2e3, 1.0e6, 2.5e7", "PBEsol": "4.2e1, 5.7e3, 1.5e6, 3.4e7", "RPBE": "4.7e1, 6.3e3, 1.6e6, 3.6e7", "fastest_over_slowest": "2.4, 2, 1.6, 1.5"}}, "routes_in_r²SCAN+rVV10": {"barrier for hopping, in the easiest direction": "Routes of this height span the whole plane. On the corrected potential one of them has 1 move, of 2.8 Å, and advances by (-2.8, 0.0) Å."}, "sites_and_saddles_in_r²SCAN+rVV10": {"lowest site": {"place": "a long bridge (the lattice's own site)", "nearest_neighbours_A": "2 Ta at 2.41, 2 Ta at 2.78", "height_over_the_clean_slab's_outermost_atom_A": 1.72, "most_displaced_atom_of_the_slab": "Ta, by 0.12 Å", "adatom's_Bader_charge_e": -0.98, "adatom's_Hirshfeld_moment_muB": 0.0, "change_in_the_work_function_eV": -0.28, "atoms_around_the_adatom_A": "Ru 0.00 0.00 0.00; Ta 0.96 1.36 -1.75; Ta -0.96 -1.36 -1.75; Ta 1.86 -1.31 -1.60; Ta -1.86 1.31 -1.60; Ta 0.00 0.00 -4.05"}, "saddle of the hop": {"energy_over_the_lowest_site_eV": 0.647, "place": "a short bridge", "nearest_neighbours_A": "2 Ta at 2.37", "height_over_the_clean_slab's_outermost_atom_A": 1.78, "most_displaced_atom_of_the_slab": "Ta, by 0.18 Å", "adatom's_Bader_charge_e": -0.9, "adatom's_Hirshfeld_moment_muB": 0.0, "change_in_the_work_function_eV": -0.27, "adatom's_rough_share_of_the_motion_along_the_path": 0.92, "atoms_around_the_adatom_A": "Ru 0.00 0.00 0.00; Ta 0.54 -1.41 -1.82; Ta -0.54 1.41 -1.82; Ta -2.23 -1.24 -1.66; Ta 2.23 1.24 -1.66; Ta -3.37 1.35 -1.75; Ta 3.37 -1.35 -1.75"}}, "clean_surface": {"work_function_eV": {"r²SCAN+rVV10": 5.06, "PBEsol": 4.91, "RPBE": 4.71}, "top_layer's_d_band_centre_from_the_Fermi_level_eV": {"r²SCAN+rVV10": {"Ta": 1.24}}}, "free_atom": {"moment_muB": {"r²SCAN+rVV10": 4.0, "PBEsol": 4.0, "RPBE": 4.0}}, "run_times": ["r²SCAN+rVV10 relaxation of a bulk metal in the DFT code (1 atoms): 12 s on 8 vCPUs (AMD EPYC).", "r²SCAN+rVV10 relaxation of a clean slab (64 atoms): 818 s on 16 vCPUs (AMD EPYC).", "search for sites and paths on the learned potential PET-MAD-S v1.6.0 (65 atoms): 210 s on 8 vCPUs (AMD EPYC).", "r²SCAN+rVV10 single points that steer the search in the DFT code, 3 runs (65 atoms): 82 to 378 s each on 16 vCPUs (AMD EPYC, Intel Xeon).", "search for sites and paths on the learned potential PET-OMAD-S v1.0.0, corrected to the DFT points so far, 3 runs (65 atoms): 108 to 136 s each on 8 vCPUs (AMD EPYC).", "r²SCAN+rVV10 points that settle a minimum, and its search for lower states, in the DFT code (65 atoms): 1,373 s on 16 vCPUs (Intel Xeon).", "r²SCAN+rVV10 points that settle a saddle, and its search for lower states, in the DFT code (65 atoms): 1,292 s on 16 vCPUs (AMD EPYC).", "r²SCAN+rVV10 single point of a clean slab, with the search for lower states, in the DFT code (64 atoms): 825 s on 16 vCPUs (AMD EPYC).", "r²SCAN+rVV10 states of a free atom in the DFT code (1 atoms): 40 s on 8 vCPUs (AMD EPYC).", "r²SCAN+rVV10 single points for the adatom's vibrations in the DFT code, 2 runs (65 atoms): 436 to 438 s each on 16 vCPUs (AMD EPYC).", "PBEsol relaxation of a bulk metal in the DFT code (1 atoms): 8 s on 8 vCPUs (AMD EPYC).", "PBEsol relaxation of a clean slab, 2 runs (64 atoms): 75 to 944 s each on 16 vCPUs (AMD EPYC, AMD EPYC 9755).", "PBEsol single point of a clean slab, with the search for lower states, in the DFT code (64 atoms): 721 s on 16 vCPUs (Intel Xeon).", "PBEsol states of a free atom in the DFT code (1 atoms): 14 s on 8 vCPUs (AMD EPYC).", "PBEsol points that settle a minimum, and its search for lower states, in the DFT code (65 atoms): 577 s on 16 vCPUs (Intel Xeon).", "PBEsol points that settle a saddle, and its search for lower states, in the DFT code (65 atoms): 1,932 s on 16 vCPUs (Intel Xeon Platinum 8259CL).", "RPBE relaxation of a bulk metal in the DFT code (1 atoms): 9 s on 8 vCPUs (AMD EPYC).", "RPBE relaxation of a clean slab, 2 runs (64 atoms): 109 to 583 s each on 16 vCPUs (AMD EPYC, Intel Xeon).", "RPBE single point of a clean slab, with the search for lower states, in the DFT code (64 atoms): 486 s on 16 vCPUs (AMD EPYC).", "RPBE states of a free atom in the DFT code (1 atoms): 16 s on 8 vCPUs (AMD EPYC).", "RPBE points that settle a minimum, and its search for lower states, in the DFT code (65 atoms): 1,112 s on 16 vCPUs (AMD EPYC 9755).", "RPBE points that settle a saddle, and its search for lower states, in the DFT code (65 atoms): 1,068 s on 16 vCPUs (AMD EPYC)."]}